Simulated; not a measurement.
{"formula": "PrTiGe", "space_group": "P4/nmm", "property": "a calculation that gave no result", "of": {"calculation": "the vibrations' shifts with pressure"}, "method": {"name": "the vibrations' shifts with pressure, for the crystal as relaxed in r²SCAN", "program": "our DFT code"}, "notes": ["Those differ slightly, which adds to the error of any difference between the runs, and can by itself fail a check.", "The remaining notes are on the crystal's structure and ground state.", "Pr is calculated as trivalent, with its 4f electrons held in the core, so their moment and levels are left out. Its PAW file is pslibrary's, regenerated with an added f projector that was set by agreement with VASP.", "r²SCAN can give a metal moments that are too large, or that the real one lacks, and can choose the wrong order."], "caution": "The crystal's structure or ground state is in some doubt; see the notes after the results.", "structure": {"origin_choice": 2, "cell": {"a": 4.127, "c": 8.15}, "sites": [["Pr", "2c", 0.25, 0.25, 0.3485], ["Ti", "2a", 0.75, 0.25, 0], ["Ge", "2c", 0.25, 0.25, 0.7816]], "relaxed_in": "r²SCAN", "starting_structure": "a measured one from the Crystallography Open Database"}, "ground_state": {"method": "r²SCAN", "program": "our DFT code", "energy_above_hull_meV_per_atom": 5, "magnetic_order_without_4f_moments": "antiferromagnetic"}, "notes_on_the_results": {"notes": ["The force constants of the relaxed, squeezed and stretched cells couldn't all be had. The electrons settled in another state.", "The remaining notes are on the crystal's structure and ground state.", "The crystal lies 5 meV per atom above another structure of this formula, one built by analogy in space group I4/mmm.", "In its magnetic order, a distortion shifts atoms by up to 0.06 Å, which is averaged out in the structure that is given."]}, "run_times": {"this_calculation": ["Our DFT code, r²SCAN relaxation in a fixed cell, 6 runs (24 atoms, 180 k-points, spin-polarised): from 1.9 min (2 steps) to 3.5 min (5 steps) on 16 vCPUs (AMD EPYC), summing to 15 min.", "Our DFT code, r²SCAN relaxation in a fixed cell (24 atoms, 180 k-points, spin-polarised, 3 steps): 9.3 min on 32 vCPUs (AMD EPYC).", "Our DFT code, r²SCAN finite-difference Γ-point phonons with their ground state (24 atoms, 180 k-points, spin-polarised): 3.2 h on 16 vCPUs (Intel Xeon).", "Together these used 60 vCPU-hours."]}}